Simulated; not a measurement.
{"formula": "AgCuInGaTe4", "space_group": "I-4", "property": "surface energy and band edges", "of": {"face": "(0 0 1)", "terminations": ["2 Te, with CuIn at 1.52 Å beneath it as cut", "AgGa, with 2 Te at 1.54 Å beneath it as cut"]}, "method": {"name": "r²SCAN+rVV10 on a slab", "program": "dft"}, "notes": ["The cut breaks 5.1 Ag–Te (2.76 Å) and 5.1 Ga–Te (2.63 Å) bonds per nm², for the two new faces together.", "The slab's two sides differ, so its energy and stress are their means, and any pair of numbers is in the order of the terminations.", "The slab is bare and stoichiometric. A learned potential (PET-OMat) chose its cut.", "The values leave out spin–orbit coupling.", "The remaining notes are on the crystal's structure and ground state.", "r²SCAN+rVV10 puts Cu's and Ag's filled d levels too high, so such a compound's gap is typically 0.6 to 1.1 eV too narrow, and can close.", "With spin–orbit coupling a gap in r²SCAN+rVV10 is usually too narrow, so it needn't be nearer the real one than the gap without."], "caution": "Some of these results are doubtful; see the notes after them.", "structure": {"cell": {"a": 6.256, "c": 12.25}, "sites": [["Ag", "2a", 0, 0, 0], ["Cu", "2c", 0, 0.5, 0.25], ["In", "2d", 0, 0.5, 0.75], ["Ga", "2b", 0, 0, 0.5], ["Te", "8g", 0.2241, 0.2581, 0.3744]], "relaxed_in": "r²SCAN+rVV10", "starting_structure": "a calculated one from the Materials Project", "slab": {"atoms": 64, "thickness_A": 24.5, "surface_cell": {"a": 8.85, "b": 8.85, "gamma": 90.0}}}, "values": {"mean_surface_energy_J_per_m2": null, "ionisation_energy_eV": null, "electron_affinity_eV": null}, "ground_state": {"method": "r²SCAN+rVV10", "program": "dft", "energy_above_hull_meV_per_atom": 5, "magnetic_order": "none"}, "notes_on_the_results": {"notes": ["As cut, the slab has an electric field inside, from a polar cut or from charge that passes between its sides, and it wasn't relaxed. Another termination of this face needn't have one. Such a field tilts a slab's levels, and makes its energy depend on its thickness. So its figures are unreliable, and none is given as a value."], "on_the_method": {"known_error": "None applies, since it gives no value."}}, "run_times": {"this_property": ["The learned potential PET-OMat, first guess at the structure, which DFT may not use (8 atoms): 8 s on 4 vCPUs (Intel Xeon).", "The learned potential PET-OMat, screening and relaxations of candidate slabs, 3 runs (at most 128 atoms): from 56 s (1 face) to 5.3 min (14 faces) on 16 vCPUs (AMD EPYC), summing to 8.0 min.", "r²SCAN+rVV10 single point, 26 runs: from 23 s (24 atoms, 9 k-points, cell with vacuum) to 11 min (64 atoms, 45 k-points, cell with vacuum) on 16 vCPUs, summing to 47 min.", "r²SCAN+rVV10 single point, 4 runs: from 17 s (8 atoms, 140 k-points) to 3.4 min (24 atoms, 20 k-points, cell with vacuum) on 4 vCPUs, summing to 5.9 min.", "r²SCAN+rVV10 relaxation in a fixed cell, 2 runs (24 atoms, cell with vacuum, 5 steps): 1.7 min (12 k-points) and 2.0 min (9 k-points) on 4 vCPUs.", "r²SCAN+rVV10 relaxation in a fixed cell, 8 runs (cell with vacuum): from 49 s (32 atoms, 12 k-points, 6 steps) to 5.0 min (48 atoms, 8 k-points, 16 steps) on 16 vCPUs (AMD EPYC), summing to 19 min.", "r²SCAN+rVV10 single point with band energies, 5 runs (cell with vacuum): from 72 s (32 atoms, 20 k-points, bands at 20 k-points) to 5.1 min (64 atoms, 15 k-points, bands at 17 k-points) on 16 vCPUs (AMD EPYC), summing to 14 min.", "r²SCAN+rVV10 single point with band energies (8 atoms, 75 k-points, bands at 1 k-point): 12 s on 4 vCPUs (AMD EPYC).", "HSE06 single point with band energies (8 atoms, 75 k-points, bands at 1 k-point): 34 s on 16 vCPUs (Intel Xeon).", "HSE06 single point, 3 runs (24 atoms, 9 k-points, cell with vacuum): 13 to 26 min each on 16 vCPUs, summing to 54 min.", "HSE06 single point, 2 runs (48 atoms, 6 k-points, cell with vacuum): 38 to 40 min each on 32 vCPUs (AMD EPYC).", "Together these used 80 vCPU-hours.", "These runs were for 6 cuts of its faces together."]}}